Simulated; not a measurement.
{"formula": "BaSrMn2O5", "space_group": "P4/mmm", "property": "band gap and magnetic moments under pressure", "method": {"name": "r²SCAN+U (U = 1.7 eV on Mn), from cells of slightly less and more volume with the shape and atoms relaxed, at 0 K", "program": "dft", "known_error": "In our tests of r²SCAN on nine mostly stiff crystals without moments, the gap's dE/d ln V was on average 1.0 eV from the measured one and its dE/dP 7 meV per GPa, though a soft crystal's error per GPa can be many times that, and those tests say nothing of a magnet's slopes."}, "notes": ["The remaining notes are on the crystal's structure and ground state.", "In our tests on oxides, the gap in r²SCAN with a U missed measured ones by 0.5 eV on average, and was about as often too wide as too narrow.", "r²SCAN+U can choose the wrong magnetic order, or give one to a crystal that really has none."], "caution": "Some of these results are doubtful; see the notes after them.", "structure": {"cell": {"a": 3.866, "c": 7.925}, "sites": [["Ba", "1a", 0, 0, 0], ["Sr", "1b", 0, 0, 0.5], ["Mn", "2h", 0.5, 0.5, 0.2542], ["O", "1c", 0.5, 0.5, 0], ["O", "4i", 0, 0.5, 0.2871]], "relaxed_in": "r²SCAN+U (U = 1.7 eV on Mn)", "starting_structure": "a calculated one from the Alexandria database"}, "values": {"gap_slope_with_pressure_meV_per_GPa": 6.5, "gap_slope_with_log_volume_eV": -0.82, "least_direct_gap_slope_with_log_volume_eV": null, "log_moment_slope_with_log_volume": 0.31, "hydrostatic_bulk_modulus_GPa": 127}, "ground_state": {"method": "r²SCAN+U", "program": "dft", "energy_above_hull_meV_per_atom": 29, "band_gap_eV": 1.52, "magnetic_order": "antiferromagnetic"}, "notes_on_the_results": {"notes": ["With 2% less and more volume (steps of 0.02 in ln V), and the shape and atoms relaxed, in the same magnetic order, the pressure changes by +2.65 and −2.44 GPa, which is a bulk modulus of 127 GPa. Each 1% of volume changes a by 0.24% and c by 0.52%.", "The r²SCAN+U gap changes by +16 meV when squeezed and by −17 meV when stretched, so dE/d ln V is −0.82 eV and dE/dP is 6.5 meV per GPa.", "The least direct gap changes by +66 meV when squeezed and by −85 meV when stretched. Those make no single slope. The squeezed side alone gives a dE/d ln V of −3.31 eV and the stretched side −4.25, and neither counts as a result.", "The integral of the spin density's size, which is 0.86 μB per atom, changes by −0.62% when squeezed and by +0.63% when stretched, so d ln m/d ln V is 0.31.", "A slope of under 1 eV in the volume is within the method's error, so even its sign is unsure."]}, "run_times": {"this_property": ["r²SCAN+U relaxation in a fixed cell, 5 runs (18 atoms, 150 k-points, spin-polarised): from 11 s (1 step) to 19 s (3 steps) on 16 vCPUs, summing to 80 s.", "r²SCAN+U single point with band energies, 3 runs (18 atoms, 150 k-points, spin-polarised): from 11 s to 17 s (both of those: bands at 26 k-points) on 16 vCPUs (AMD EPYC), summing to 43 s.", "Together these used 33 vCPU-minutes."]}}